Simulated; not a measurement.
{"formula": "La4RuGa3", "space_group": "Pmm2", "property": "magnetic ground state among collinear orders", "method": {"name": "r²SCAN", "program": "dft", "known_error": "On metals with no moment on V to Ni or in an f shell in our tests, it told rightly whether a magnet has a net moment or is an antiferromagnet in 4 of 7, gave moments to 7 of 18 that have no magnetic order, and made weak magnets' moments several times too large. Its competing phases and elements may have used any of our builds. Put on one zero, their energies agreed within 0.13 meV per atom in nine of ten, but about one magnetic run in fifty ended in another state."}, "notes": ["The moments are spins alone, and a site's is that within a sphere whose radius is about 0.4 of its atom's shortest bond.", "A label such as La2 counts that element's sites, in the structure's order.", "The polarisation is averaged over about 0.1 eV."], "caution": "Some of these results are doubtful; see the notes after them.", "values": {"magnetic_order": "ferromagnetic", "kind_of_order_is_decided_in_this_method": false, "net_moment_μB_per_formula_unit": 0.49, "magnetisation_T": 0.027, "site_moments_μB": {"La2": 0.1, "La3": 0.07}, "spin_polarisation_at_fermi_level_percent": 0, "list_of_orders": [{"order": "parallel spins", "energy_meV_per_magnetic_atom": 0}, {"order": "no moments", "energy_meV_per_magnetic_atom": 8.1}]}, "structure": {"cell": {"a": 4.223, "b": 4.589, "c": 10.964}, "sites": [["La", "1a", 0, 0, 0], ["La", "1b", 0, 0.5, 0.4671], ["La", "1c", 0.5, 0, 0.6932], ["La", "1d", 0.5, 0.5, 0.1913], ["Ru", "1a", 0, 0, 0.2215], ["Ga", "1b", 0, 0.5, 0.7643], ["Ga", "1c", 0.5, 0, 0.3864], ["Ga", "1d", 0.5, 0.5, 0.9026]], "relaxed_in": "r²SCAN", "starting_structure": "a calculated one from the Alexandria database"}, "ground_state": {"method": "r²SCAN", "program": "dft", "energy_above_hull_meV_per_atom": 53}, "notes_on_the_results": {"notes": ["By their coarse meshes of k-points, the list's energies can be several meV off.", "The crystal's relaxation moved far from the starting structure.", "The magnetic order is undecided, since a rougher run with opposed spins, which are slight within the atomic spheres, ended near or below parallel spins and wasn't followed up. The values are for the lowest of the other states. DFT often gives a metal weak moments that the real one lacks, so this one's may not be real.", "No state is clearly lower than this one, of those found from seven collinear starts. The list's distances and energies, per magnetic atom, are from rougher runs with fewer k-points, on the structure relaxed from parallel spins. With the full k-points, and relaxed only where that promised a gain, the best other state lies 9.3 meV per magnetic atom higher. One rougher run, whose opposed spins are slight within the atomic spheres, ended 1.3 meV per magnetic atom below parallel spins, and isn't counted among the other states. So parallel spins may lead by less or not at all. The atoms that count as magnetic here are half of the La."]}}